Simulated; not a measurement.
{"material": "amorphous Ge₁₃Se₅₃S₂₆Te₈", "family": "infrared chalcogenide glasses", "design": {"base": "Se", "second": "Ge", "second_percent": 13, "third": "S", "third_percent": 26, "fourth": "Te", "fourth_percent": 8}, "nominal_atomic_percent": {"Ge": 13.0, "S": 26.0, "Se": 53.0, "Te": 8.0}, "method": "One cell of this glass, which learned potentials quenched from the melt and DFT then relaxed. One cell's values scatter about the glass's. The melts were cooled under a load, which was chosen to bring six trial glasses near their measured densities. So fast a quench leaves more disorder than a real glass has, and the composition may really crystallise or unmix. VASP then calculated the cells in r²SCAN+rVV10 at one k-point, without spin. A cell counts as relaxed if no force is over 0.15 eV/Å. A learned potential proposes how the ions follow a strain or a field, and directions in which it slides are pinned. That can leave one cell's modulus a fifth too high. The moduli are Voigt's averages, an upper bound. Neighbours are counted within 0.4 Å of the sum of their covalent radii but not across four-membered rings, and their means are over the atoms. The mean bond length averages each kind of bond's median. The formation energy is from the elements' crystals and molecules, whose runs had their own cutoff and k-meshes, with no correction. The electrons' responses are plain r²SCAN's. The spectrum is of independent electrons on a finer mesh, with the empty bands raised by HSE06's shift. Tauc's line is fitted where α is 100,000 to 400,000 per cm. The index is at 1550 nm, from that spectrum alone. The index leaves out the defects' absorption, below the Tauc gap or under 0.25 eV in r²SCAN. A nearly gapless cell's index can be a fifth from the others'.", "check_against_measurements": {"summary": "Against measurements on chalcogenide films and glasses, this method's mean error, and its root-mean-square error in a change, were: density 3% low and 4% (32 cases, and 1 with no value); Young's modulus 14% low and 20% (32 cases); index 7% high and 11% (18 cases); dielectric constant κ 4% high and 24% (8 cases, and 2 with no value); Tauc gap 22% low and 29% (27 cases). Over amorphous materials of all sorts, they were 1% high and 2% for 50 bond lengths, and 1% high and 13% for 53 coordination numbers. Between like materials the Tauc gap did no better than predicting no change. There were too few cases to judge dielectric constant κ. No formation energy or thermal conductivity was compared.", "properties": {"density": {"bar": "met", "least_change_taken_as_resolved": "10%"}, "Young's modulus": {"bar": "missed, with an error in a change of 20%, against a bar of 13% and 44% for predicting no change", "least_change_taken_as_resolved": "22%"}, "refractive index": {"bar": "missed, with an error in a change of 11%, against a bar of 3.5% and 22% for predicting no change", "least_change_taken_as_resolved": "13%"}, "mean bond length": {"bar": "missed, with an error in a change of 2.7% among films, against a bar of 2% and 22% for predicting no change", "least_change_taken_as_resolved": "4%"}, "mean coordination number": {"bar": "missed, with an error in a change of 13% (15% among films), against a bar of 10% and 69% for predicting no change", "least_change_taken_as_resolved": "17%"}}, "failed": {"Tauc gap, between like materials": "an error in a change of 29%, against a bar of 9% and 24% for predicting no change"}}, "atoms_in_the_cell": {"Ge": 13, "S": 26, "Se": 53, "Te": 8}, "density_g_per_cm3": 3.748, "youngs_modulus_gpa": 11.809, "mean_coordination": 2.28, "mean_bond_length_angstrom": 2.345, "formation_energy_ev_per_atom": -0.035, "refractive_index": 2.505, "tauc_gap_ev": 1.46, "bulk_modulus_gpa": 8.448, "shear_modulus_gpa": 4.66, "hse06_gap_between_levels_at_gamma_ev": 1.704, "failures": ["It gave no response to a field. The electrons didn't reach self-consistency."], "structure_from_the_learned_potential": {"cubic_cell_side_angstrom": 14.477, "positions_angstrom": {"Ge": [[8.944, 5.788, 4.175], [0.049, 1.993, 13.999], [1.012, 4.055, 1.534], [11.292, 11.028, 2.16], [9.46, 5.767, 13.064], [6.459, 1.283, 11.916], [6.93, 0.315, 9.29], [10.019, 2.972, 5.836], [12.452, 4.26, 12.275], [6.67, 3.773, 5.901], [7.679, 0.396, 5.86], [13.472, 7.822, 12.484], [12.932, 8.214, 8.985]], "S": [[9.264, 1.278, 4.582], [6.161, 0.576, 2.555], [9.437, 12.115, 13.925], [7.62, 13.979, 11.261], [11.094, 13.019, 3.069], [13.28, 2.189, 12.182], [6.551, 2.4, 9.967], [8.486, 3.851, 7.203], [10.798, 4.597, 4.526], [11.897, 8.147, 10.952], [11.976, 11.352, 11.562], [8.635, 0.117, 7.881], [4.922, 13.947, 8.746], [7.453, 2.521, 13.487], [4.885, 3.387, 1.388], [2.285, 3.533, 10.324], [4.533, 1.421, 1.612], [7.69, 8.17, 11.751], [5.257, 5.121, 7.03], [12.469, 14.283, 9.612], [13.703, 6.074, 4.67], [2.075, 3.252, 3.326], [0.949, 13.859, 8.028], [10.952, 4.367, 13.928], [14.416, 0.463, 9.441], [4.949, 9.971, 11.365]], "Se": [[0.872, 6.427, 1.503], [7.296, 14.033, 0.967], [3.94, 4.765, 11.198], [5.663, 1.626, 5.941], [7.13, 12.771, 4.949], [2.223, 10.143, 4.09], [14.42, 4.113, 5.59], [9.237, 10.558, 1.009], [11.742, 9.457, 3.879], [14.411, 5.643, 12.564], [9.595, 7.082, 2.3], [0.025, 6.411, 8.949], [2.141, 9.136, 13.889], [3.336, 4.046, 6.858], [7.478, 5.37, 14.414], [12.486, 13.459, 11.704], [13.411, 2.918, 1.437], [3.97, 4.343, 3.239], [2.023, 13.639, 3.057], [12.24, 7.993, 0.061], [9.092, 5.359, 10.725], [3.748, 8.97, 5.395], [8.787, 1.154, 0.098], [6.266, 9.33, 13.001], [3.205, 12.32, 4.503], [6.611, 10.65, 9.896], [11.841, 2.039, 6.989], [2.166, 11.23, 0.46], [7.501, 7.279, 1.267], [7.178, 4.31, 3.644], [4.293, 12.108, 14.429], [3.198, 2.494, 8.637], [7.243, 8.886, 4.626], [11.173, 7.812, 7.434], [13.077, 3.989, 7.506], [5.241, 8.004, 3.807], [6.661, 6.462, 10.846], [4.169, 12.959, 12.238], [10.126, 8.042, 13.515], [4.163, 0.798, 12.439], [11.409, 4.475, 10.226], [1.065, 6.874, 3.808], [9.47, 8.842, 8.679], [0.736, 9.408, 12.019], [9.768, 11.234, 11.936], [13.118, 11.352, 0.668], [2.017, 3.303, 14.012], [0.699, 14.258, 14.233], [1.321, 0.857, 6.385], [2.927, 6.867, 11.13], [0.189, 10.229, 6.531], [8.193, 7.209, 5.956], [13.81, 10.398, 8.736]], "Te": [[9.343, 11.637, 5.559], [1.704, 7.28, 7.282], [9.515, 11.372, 8.307], [5.272, 11.653, 8.076], [13.031, 11.487, 4.988], [13.027, 13.825, 1.325], [3.698, 8.113, 9.081], [14.429, 0.093, 4.351]]}}, "structure_relaxed_by_dft": {"cubic_cell_side_angstrom": 14.573, "positions_angstrom": {"Ge": [[8.985, 5.87, 4.254], [0.108, 1.926, 13.883], [1.0, 3.922, 1.488], [11.601, 10.925, 2.146], [9.616, 5.861, 13.193], [6.331, 1.351, 11.897], [6.835, 0.414, 9.246], [10.0, 3.018, 5.826], [12.659, 4.391, 12.273], [6.654, 3.866, 5.875], [7.641, 0.476, 5.857], [13.579, 7.905, 12.722], [12.876, 8.262, 9.286]], "S": [[9.214, 1.346, 4.544], [6.194, 0.526, 2.501], [9.568, 12.255, 14.145], [7.565, 14.198, 11.224], [11.728, 12.889, 3.318], [13.45, 2.292, 12.072], [6.274, 2.47, 9.935], [8.464, 3.903, 7.208], [10.844, 4.66, 4.592], [11.915, 8.318, 11.282], [11.935, 11.581, 11.67], [8.585, 0.29, 7.89], [4.914, 13.994, 8.633], [7.322, 2.584, 13.501], [4.969, 3.344, 1.302], [2.202, 3.664, 10.14], [4.59, 1.39, 1.532], [7.672, 8.274, 12.002], [5.285, 5.287, 6.966], [12.373, 14.439, 9.507], [13.917, 6.098, 4.922], [2.15, 3.156, 3.249], [0.806, 13.828, 7.958], [11.121, 4.384, 13.915], [14.389, 0.349, 9.366], [4.886, 10.034, 11.422]], "Se": [[0.699, 6.287, 1.588], [7.33, 14.132, 0.878], [3.872, 4.796, 11.104], [5.614, 1.723, 5.883], [7.152, 12.878, 5.032], [2.177, 10.019, 4.264], [14.56, 4.032, 5.66], [9.397, 10.787, 1.24], [12.025, 9.517, 3.975], [0.005, 5.736, 12.819], [9.666, 7.215, 2.43], [14.326, 6.369, 9.076], [2.167, 9.158, 14.173], [3.242, 4.43, 6.697], [7.679, 5.382, 0.025], [12.189, 13.778, 11.606], [13.556, 2.665, 1.303], [3.992, 4.339, 3.112], [2.405, 13.651, 3.217], [12.356, 7.988, 0.228], [9.129, 5.674, 10.824], [3.801, 8.775, 5.373], [8.714, 1.204, 14.487], [6.118, 9.311, 13.134], [2.977, 12.215, 4.907], [6.601, 10.822, 10.139], [11.825, 1.969, 6.879], [2.239, 11.274, 0.588], [7.61, 7.331, 1.3], [7.217, 4.419, 3.635], [4.361, 12.138, 0.005], [3.041, 2.754, 8.353], [7.378, 8.989, 4.77], [11.163, 7.954, 7.683], [13.129, 3.814, 7.523], [5.438, 8.113, 3.782], [6.813, 6.415, 11.097], [4.217, 13.003, 12.385], [10.235, 8.123, 13.826], [4.065, 0.763, 12.468], [11.827, 4.911, 10.193], [1.152, 6.714, 3.864], [9.442, 9.059, 8.856], [0.78, 9.46, 12.26], [9.788, 11.328, 12.159], [13.319, 11.241, 0.53], [2.053, 3.274, 14.04], [0.797, 14.246, 13.973], [1.205, 0.735, 6.339], [2.836, 6.891, 11.214], [0.487, 9.808, 7.039], [8.223, 7.23, 6.085], [14.09, 10.29, 9.119]], "Te": [[9.421, 11.863, 5.674], [1.526, 7.422, 7.454], [9.745, 11.534, 8.379], [5.535, 11.721, 8.092], [13.461, 11.751, 4.668], [13.444, 13.775, 1.12], [3.583, 8.241, 9.221], [0.121, 14.57, 4.093]]}}, "run_times": ["melt and quench on a learned NEP in LAMMPS, and an anneal on PET-MAD-S 1.6, 6 runs (100 atoms): 1,235 to 1,319 s each on 4 vCPUs (AMD EPYC).", "r²SCAN+rVV10 relaxation in VASP, 6 runs (100 atoms): 481 to 3,545 s each on 16 vCPUs (AMD EPYC, Intel Xeon).", "r²SCAN response to a field in VASP, with no result: 9,535 s on 16 vCPUs (AMD EPYC).", "r²SCAN+rVV10 elastic constants in VASP, 5 runs (100 atoms): 974 to 1,745 s each on 16 vCPUs (AMD EPYC, Intel Xeon).", "HSE06 levels in VASP, 4 runs (100 atoms): 105 to 242 s each on 16 vCPUs (AMD EPYC, Intel Xeon).", "r²SCAN optical spectrum in VASP, 4 runs (100 atoms): 431 to 861 s each on 16 vCPUs (AMD EPYC, Intel Xeon).", "r²SCAN response to a field in VASP, 3 runs (100 atoms): 1,260 to 2,953 s each on 16 vCPUs (AMD EPYC, Intel Xeon).", "r²SCAN+rVV10 force constants in VASP, 3 runs (100 atoms): 581 to 921 s each on 16 vCPUs (AMD EPYC, Intel Xeon).", "r²SCAN+rVV10 elastic constants in VASP, with no result: 1,184 s on 16 vCPUs (AMD EPYC)."]}